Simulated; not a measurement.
{"formula": "BaBe2Si2O7", "space_group": "Pmn2_1", "property": "doping limits", "method": {"name": "r²SCAN supercells of the charged native defects, at one k-point, corrected for their size, and set against HSE06's band edges", "program": "VASP 6.6.1, with our DFT code for the band edges and the permittivity, and pydefect 0.10.1 for the correction", "known_error": "Where two crystals' limits differed by 0.75 eV or more, the one with the lower value had reached the higher measured carrier density in 26 of 26 p-type pairs, mostly against three oxides, and 36 of 47 n-type ones, and in wide gaps the limits can be too hopeful by 0.7 eV or more."}, "notes": ["A limit is the Fermi level at which the first of these native defects costs nothing, and says nothing of whether a dopant dissolves or is shallow.", "The remaining notes are on the crystal's structure and ground state.", "The gap in r²SCAN is typically 20 to 30% too narrow, by our tests."], "caution": "Some of these results are doubtful; see the notes after them.", "values": {"host_band_gap_eV": 7.64, "p_type_limit_above_valence_band_eV": 1.48, "n_type_limit_below_conduction_band_eV": 1.54, "growth_for_these_limits": "the best for each doping", "are_only_lower_bounds": true}, "structure": {"cell": {"a": 11.648, "b": 4.918, "c": 4.675}, "sites": [["Ba", "2a", 0, 0.2027, 0], ["Be", "4b", 0.2491, 0.8308, 0.007], ["Si", "4b", 0.1285, 0.675, 0.5209], ["O", "2a", 0, 0.7751, 0.4093], ["O", "4b", 0.133, 0.7302, 0.8603], ["O", "4b", 0.1394, 0.3553, 0.4522], ["O", "4b", 0.2231, 0.8663, 0.3579]], "relaxed_in": "r²SCAN", "starting_structure": "a measured one from the Crystallography Open Database"}, "ground_state": {"method": "r²SCAN", "program": "our DFT code", "energy_above_hull_meV_per_atom": 0, "magnetic_order": "none"}, "notes_on_the_results": {"notes": ["The limits are from vacancies of Ba, Be, Si and O; the vacancy of a whole Si₂O₇ ion; interstitial Ba, Be, Si and O; the antisites O on Ba, O on Be, O on Si, Ba on O, Be on O, Si on O, Si on Be and Be on Si. Of the sites of O, only three were calculated. Net charges are in brackets, with any spin. With its electrons paired, each is taken at its usual charges, or, if it has none, at growing charges of both signs, up to one that is too great for it, and beyond 4 only as far as its ions' full charges lead. Unpaired electrons are tried where one of those states has a level for them. A listed state needn't be the defect's stable one anywhere in the gap, and at a high charge may include carriers that the host traps beside it. No molecular ion was calculated as an interstitial. The supercell has 96 atoms, and its images lie 9.8 Å apart. There, at one mean-value k-point, away from Γ, VASP relaxed 154 defect structures with PBEsol, and then, with r²SCAN, each defect's best at each charge that it held. A relaxation stops, often at its first step in the second functional, once it is predicted to gain under 4 meV more in the first or 8 meV in the second, and that gain is counted. One that runs out of steps may have up to 50 meV left. The size correction (after Kumagai and Oba) uses a static permittivity of 8.7 to 9.5 by axis.", "Aligned by the mean electrostatic potential, HSE06's valence-band top lies 0.85 eV below r²SCAN's, and its conduction-band bottom 0.18 eV above r²SCAN's, whose gap is 6.60 eV with the supercell's settings. The chemical potentials are bounded by the crystal's competing phases, calculated in our DFT code with r²SCAN at 0 K, and by O₂ at 1000 K and 1 bar, with free energies from CODATA and the NIST-JANAF tables. Any lower form of its own formula is ignored.", "p-type limit: 1.48 eV, counted from the valence-band top into the gap. With the Fermi level there, Si on Be (2+) costs nothing. This is in the growth that favours p-type doping most, with chemical potentials, counted from the elements at 0 K, of −5.68 eV for Ba, −4.86 eV for Be, −7.39 eV for Si and −1.10 eV for O, in equilibrium with O₂ gas at 1000 K and 1 bar, solid BaBeSiO₄ from our own calculations and solid BeO from the Materials Project. The limit depends on how stable solid BaBeSiO₄ really is, for which only a predicted structure was used.", "In that growth, with the Fermi level at the valence-band top, the formation energies, in the order in which the donors would pin it, are −2.95 eV for Si on Be (2+), −2.17 eV for the O vacancy (2+), −2.14 eV for interstitial Be (2+), −5.07 eV for the Si₂O₇ vacancy (6+), −2.91 eV for Be on O (4+), −2.66 eV for Ba on O (4+), −1.97 eV for the Si₂O₇ vacancy (5+, spin 1/2), 1.20 eV for Si on O (6+), 0.63 eV for Be on O (3+, spin 1/2), 2.92 eV for Si on O (5+, spin 1/2), 2.44 eV for interstitial Si (4+), 3.33 eV for Si on O (4+), 2.94 eV for Ba on O (3+, spin 1/2), 3.97 eV for interstitial Si (3+, spin 1/2), 3.44 eV for interstitial Ba (2+), 3.74 eV for Be on O (2+), 5.96 eV for Si on O (3+, spin 1/2), 4.67 eV for O on Si (2+), 4.72 eV for O on Be (2+), 2.73 eV for Si on Be (+, spin 1/2), 3.10 eV for the O vacancy (+, spin 1/2), 3.20 eV for interstitial Be (+, spin 1/2), 7.18 eV for Ba on O (2+), 8.66 eV for Si on O (2+), 5.07 eV for O on Be (+, spin 1/2), 5.61 eV for O on Si (+, spin 1/2), 6.97 eV for O on Ba (+, spin 3/2), 8.76 eV for Be on O (+, spin 1/2), 8.77 eV for interstitial Ba (+, spin 1/2), 12.70 eV for Ba on O (+, spin 1/2) and 12.85 eV for Si on O (+, spin 1/2). For a lower form of Si on O (6+) there is only a rough estimate from PBEsol, by which it would pin the Fermi level later. Si on Be (2+) has 4 O at 1.61 to 1.65 Å, where Be had 4 O at 1.59 to 1.68 Å.", "n-type limit: 1.54 eV, counted from the conduction-band bottom into the gap. With the Fermi level there, the Be vacancy (2−) and Be on Si (2−) cost nothing. This is in the growth that favours n-type doping most, with chemical potentials, counted from the elements at 0 K, of −2.11 eV for Ba, −1.54 eV for Be, 0.00 eV for Si and −4.67 eV for O, in equilibrium with elemental Si and solid BaBeSiO₄ from our own calculations.", "In that growth, with the Fermi level at the conduction-band bottom, the formation energies, in the order in which the acceptors would pin it, are −3.08 eV for the Be vacancy (2−), −3.08 eV for Be on Si (2−), −2.76 eV for the Ba vacancy (2−), −4.06 eV for O on Be (4−), −1.44 eV for interstitial O (2−), −2.73 eV for O on Ba (4−), −2.58 eV for the Si vacancy (4−), −0.49 eV for O on Si (6−), 0.10 eV for O on Be (3−, spin 1/2), 0.77 eV for the Si vacancy (3−, spin 1/2), 1.39 eV for O on Si (5−, spin 1/2), 0.86 eV for O on Ba (3−, spin 1/2), 2.53 eV for Si on O (4−), 2.83 eV for Be on O (4−), 1.51 eV for Si on O (2−), 2.36 eV for Si on O (3−, spin 1/2), 3.31 eV for O on Si (4−), 3.04 eV for Be on O (3−, spin 1/2), 3.25 eV for O on Be (2−), 1.63 eV for Be on Si (−, spin 1/2), 3.92 eV for O on Ba (2−), 6.46 eV for O on Si (3−, spin 1/2), 4.42 eV for Be on O (2−), 2.31 eV for the Be vacancy (−, spin 1/2), 10.49 eV for Ba on O (4−), 3.00 eV for interstitial O (−, spin 1/2), 3.08 eV for Si on O (−, spin 1/2), 10.03 eV for Ba on O (3−, spin 1/2), 4.11 eV for the Ba vacancy (−, spin 1/2), 8.89 eV for O on Si (2−), 10.10 eV for Ba on O (2−), 5.56 eV for Be on O (−, spin 1/2), 7.89 eV for O on Be (−, spin 1/2), 8.69 eV for O on Ba (−, spin 1/2), 10.70 eV for Ba on O (−, spin 1/2) and 12.97 eV for O on Si (−, spin 1/2). Where a defect costs more at a greater charge, by these energies it never takes that charge with the Fermi level in the gap. For a lower form of O on Ba (4−) there is only a rough estimate from PBEsol, by which it would pin the Fermi level later. Around the Be vacancy (2−), its 4 nearest O (at first 1.59 to 1.68 Å away) move about 0.25 Å outwards.", "HSE06 often falls short in a gap this wide. DD-RSH-CAM, a hybrid whose exact exchange follows the crystal's screening in r²SCAN, puts the band edges 9.9 eV apart, by our DFT code and without spin–orbit coupling. In oxides that is often 0.5 eV or more too wide. With its edges in place of HSE06's, the same defects would give a p-type limit of 3.06 eV and an n-type limit of 2.19 eV. That can't be trusted across so large a difference, but the limits from HSE06 are probably too hopeful.", "O on Ba (2+), O on Be (4+), O on Be (3+), O on Si (4+) and O on Si (3+) are left out, since each doesn't hold that charge here, and takes electrons from the valence band or from distant atoms. Whether a defect holds a charge was tested only in PBEsol or r²SCAN, so a state that is left out might be held with the Fermi level between r²SCAN's band edge and HSE06's. One of the runs for O on Si (4+) gave no usable energy, so a cheaper form may have been missed. A hole or an electron in a wide orbital that is made of a band's own states is taken to move with that band's edge from r²SCAN to HSE06. The formation energies above include that change, which is 0.85 eV for the Ba vacancy (−, spin 1/2)."]}, "run_times": {"this_property": ["Our DFT code, r²SCAN single point (24 atoms, 32 k-points): 13 s on 4 vCPUs (AMD EPYC).", "Our DFT code, HSE06 single point with band energies (24 atoms, 18 k-points, bands at 2 k-points): 61 s on 16 vCPUs (AMD EPYC).", "Our DFT code, r²SCAN single point with band energies (24 atoms, 72 k-points, bands at 4 k-points): 24 s on 4 vCPUs (AMD EPYC).", "Our DFT code, r²SCAN DFPT Γ-point phonons, permittivity and Born charges with their ground state (24 atoms, 32 k-points, further k-points of its own for the field's response): 42 s on 16 vCPUs (AMD EPYC).", "pydefect, finite-size charge corrections, 221 runs: 2 to 4 s each on 4 vCPUs, summing to 8.9 min.", "Our DFT code, r²SCAN DFPT permittivity and Born charges with their ground state (24 atoms, 32 k-points, further k-points of its own for the field's response): 24 s on 4 vCPUs (AMD EPYC).", "Our DFT code, RPA@r²SCAN dielectric matrix at one q-point with its ground state (24 atoms, 4 k-points, 1,117 empty bands, 150 eV screening cutoff): 32 s on 16 vCPUs (AMD EPYC).", "Our DFT code, DD-RSH-CAM single point (24 atoms, 18 k-points): 23 s on 16 vCPUs (AMD EPYC 9R45).", "Our DFT code, DD-RSH-CAM's screened stand-in single point with band energies (24 atoms, 18 k-points, bands at 2 k-points): 76 s on 16 vCPUs (Intel Xeon).", "Its runs, timed or not, include those on the perfect crystal, and any on an element, but not those behind its hull of competing phases."]}}